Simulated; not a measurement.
{"formula": "Sn6Se5S", "space_group": "C2/m", "property": "orbital make-up of the electronic states", "method": {"name": "r²SCAN+rVV10, with Löwdin's projections of the states", "program": "our DFT code", "known_error": "In our tests on 61 crystals, our DFT code and VASP agreed within 0.05 eV on a centre and 1 point on a share nine times in ten, but another choice of orbitals often changes a share by 10 to 60% of itself, and typically moves a centre by 0.1 eV, or by 0.3 for an early metal's d and 0.7 for a metal's p."}, "notes": ["Our DFT code projects the states on free atoms' orbitals, made orthogonal by Löwdin's method, and our own script averages over energy, so counts and shares are approximate.", "A shell's centre is the mean energy of the middle 80% of its filled states, over all its element's atoms, and its marks are the means around their 10% and 90% points. Its count includes its share of the bonds, so a formally empty shell has one too.", "Energies are from the Fermi level, and states are counted down to −17 eV. A shell may have gaps between its marks, so its centre is a mean and needn't be a level. Weight in a distant band can pull a mark far out, and the centre too.", "Densities of states are of both spins, and are converged to about 5%, except beside narrow peaks and in dips. Those at the Fermi level are averaged over about 0.1 eV, so beside a steep edge they take in its tail.", "The rest of the states lies in shells that aren't named, such as most elements' outer s, or in no orbital, as between the atoms.", "These states are calculated without spin–orbit coupling, which would split Se 4p and Sn 5p.", "The remaining notes are on the crystal's structure and ground state.", "The ground state's two gaps alone don't show whether spin–orbit coupling has inverted the bands."], "caution": "The crystal's structure or ground state is in some doubt; see the notes after the results.", "structure": {"cell": {"a": 7.289, "b": 12.637, "c": 7.292, "beta": 109.5}, "sites": [["Sn", "4i", 0.2554, 0, 0.7449], ["Sn", "8j", 0.246, 0.3364, 0.7475], ["Se", "2a", 0, 0, 0], ["Se", "4g", 0, 0.33, 0], ["Se", "4h", 0, 0.1654, 0.5], ["S", "2d", 0, 0.5, 0.5]], "relaxed_in": "r²SCAN+rVV10", "starting_structure": "a calculated one from the Alexandria database"}, "values": {"filled_shells": {"Sn 5s": {"electrons_per_atom": 1.9, "centre_eV": -6.4, "lower_mark_eV": -9.3, "upper_mark_eV": -1.3}, "Sn 5p": {"electrons_per_atom": 1.7, "centre_eV": null, "lower_mark_eV": null, "upper_mark_eV": -1.6}, "Se 4p": {"electrons_per_atom": 4.5, "centre_eV": -3.7, "lower_mark_eV": -7.2, "upper_mark_eV": -1.4}, "S 3p": {"electrons_per_atom": 4.6, "centre_eV": -3.86, "lower_mark_eV": -7.1, "upper_mark_eV": -1.6}}, "states_at_the_fermi_level_per_eV_per_atom": 0.002, "mean_states_per_eV_per_atom_in_ranges_from_the_fermi_level": {"−1.5 to 0 eV": 0.33, "−0.3 to 0 eV": 0.028, "0 to 0.3 eV": 0.031, "0 to 1.5 eV": 0.37}, "shares_at_the_fermi_level_percent": {"Sn 5p": 52, "Se 4p": 17, "Sn 5s": 13, "S 3p": 3, "the rest": 15}, "states_at_the_fermi_level_per_eV_per_atom_of_its_element": {"Sn 5s": 0.001, "Sn 5p": 0.002, "Se 4p": 0.001, "S 3p": 0.001}}, "ground_state": {"method": "r²SCAN+rVV10", "program": "our DFT code", "energy_above_hull_meV_per_atom": 54, "magnetic_order": "none"}, "notes_on_the_results": {"notes": ["Part of Sn 5p lies far down, among the s bands, which pull its lower mark down to −13.3 eV, and can pull its centre too, which comes out at −4.86 eV, so neither is given as a value.", "Within 1.5 eV of the Fermi level the density of states, per eV and atom and averaged over about 0.1 eV, is highest (0.72) at +1.45 eV. Within 1.5 eV of the Fermi level it is lowest (0.002) at the Fermi level.", "The remaining notes are on the crystal's structure and ground state.", "The ground state's bands, in r²SCAN+rVV10, touch or overlap only slightly, and that functional can close a real gap."]}, "run_times": {"this_property": ["Our DFT code, r²SCAN+rVV10 single point with density of states (12 atoms, 5×5×5 k-mesh, 1,210-point k-mesh for the density of states): 49 s on 16 vCPUs (AMD EPYC)."]}}